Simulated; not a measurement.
{"series": "ZrO2 with 2n Sc on cation sites and n Mo on cation sites, in a cell of 32 formula units, stress-free", "what_changes": "the number n", "about": "These values are gathered from the members' own records, and the series may have further members that aren't given here. A pair of members is compared in the methods that have both. The methods disagree on it if two put it in opposite orders, each by more than any stated margin, and it's otherwise too close to tell if one is within that margin. Signs are counted likewise. A percentage is null where the mean size is within the margin. Agreement between methods doesn't show that they're right.", "quantities": [{"quantity": "the monoclinic (P2₁/c) phase's energy over the polar phase's, in meV per formula unit", "methods_and_checks": ["DFT, from structures that the learned potential PET-MAD proposed. Each semilocal functional has its own relaxations, and any other method is a single point on those of r²SCAN+rVV10. The nearest checks against measurements follow, for r²SCAN+rVV10. The tetragonal phase's energy over the monoclinic's at 0 K, against the heats of that change in hot HfO2 and ZrO2: 28% too high on 2 values (mark 30%); the change is 98% off. This missed our marks. Whether the dopants with which one lab found a high remanent polarisation (Y, La, Sr, Ba, Nd, Sm and Er) favour polar over monoclinic HfO2, at 6.25%, more than those with a low one (Al, Ga, In, Mg, Co and Ni): 42 of 42 pairs go the right way. This met our marks. The order within either group wasn't tested. Which way HfO2's phases move with more Y, Sr, Ba, Mg or Ce, against experiment: 5 of 6 go the right way. This met our marks. The wrong one is Mg's."], "members": [{"member": "n = 0 (Zr32O64)", "r²SCAN+rVV10": -34.2, "r²SCAN": -50.4, "PBEsol": -52.7, "LDA": -39.5, "HSE06": -62.7, "RPA@r²SCAN": -39.3}, {"member": "n = 1 (Zr29Sc2MoO64)", "r²SCAN+rVV10": -32.8, "r²SCAN": -48.2, "PBEsol": -51.2, "LDA": -38.8, "HSE06": -59.2}, {"member": "n = 2 (Zr26Sc4Mo2O64)", "r²SCAN+rVV10": -37.0, "r²SCAN": -49.1, "PBEsol": -55.1, "LDA": -46.6, "HSE06": -57.3}], "agreement": {"margin": 2.0, "all methods": {"on_each_member's_sign": {"agree": 3, "disagree": 0}, "on_each_pair's_order": {"agree": 0, "disagree": 1, "too_close_to_tell": 2}}, "r²SCAN against r²SCAN+rVV10": {"on_each_member's_sign": {"agree": 3, "disagree": 0}, "on_each_pair's_order": {"agree": 0, "disagree": 0, "too_close_to_tell": 3}, "mean_difference": -14.6, "mean_absolute_difference_as_percent_of_the_mean_size": 42.0, "mean_absolute_difference_in_changes_between_members_as_percent_of_their_mean_size": 97.6}, "PBEsol against r²SCAN+rVV10": {"on_each_member's_sign": {"agree": 3, "disagree": 0}, "on_each_pair's_order": {"agree": 2, "disagree": 0, "too_close_to_tell": 1}, "mean_difference": -18.3, "mean_absolute_difference_as_percent_of_the_mean_size": 52.9, "mean_absolute_difference_in_changes_between_members_as_percent_of_their_mean_size": 9.5}, "LDA against r²SCAN+rVV10": {"on_each_member's_sign": {"agree": 3, "disagree": 0}, "on_each_pair's_order": {"agree": 2, "disagree": 0, "too_close_to_tell": 1}, "mean_difference": -6.97, "mean_absolute_difference_as_percent_of_the_mean_size": 20.1, "mean_absolute_difference_in_changes_between_members_as_percent_of_their_mean_size": 102.4}, "HSE06 against r²SCAN+rVV10": {"on_each_member's_sign": {"agree": 3, "disagree": 0}, "on_each_pair's_order": {"agree": 0, "disagree": 1, "too_close_to_tell": 2}, "mean_difference": -25.1, "mean_absolute_difference_as_percent_of_the_mean_size": 72.3, "mean_absolute_difference_in_changes_between_members_as_percent_of_their_mean_size": 195.2}}}, {"quantity": "the tetragonal (P4₂/nmc) phase's energy over the polar phase's, in meV per formula unit", "methods_and_checks": ["DFT, from structures that the learned potential PET-MAD proposed. Each semilocal functional has its own relaxations, and any other method is a single point on those of r²SCAN+rVV10. The nearest checks against measurements follow, for r²SCAN+rVV10. The tetragonal phase's energy over the monoclinic's at 0 K, against the heats of that change in hot HfO2 and ZrO2: 28% too high on 2 values (mark 30%); the change is 98% off. This missed our marks. Whether the dopants with which one lab found a high remanent polarisation (Y, La, Sr, Ba, Nd, Sm and Er) favour polar over monoclinic HfO2, at 6.25%, more than those with a low one (Al, Ga, In, Mg, Co and Ni): 42 of 42 pairs go the right way. This met our marks. The order within either group wasn't tested. Which way HfO2's phases move with more Y, Sr, Ba, Mg or Ce, against experiment: 5 of 6 go the right way. This met our marks. The wrong one is Mg's."], "members": [{"member": "n = 0 (Zr32O64)", "r²SCAN+rVV10": 26.8, "r²SCAN": 30.4, "PBEsol": 26.0, "LDA": 10.1, "HSE06": 31.7, "RPA@r²SCAN": 24.3}, {"member": "n = 1 (Zr29Sc2MoO64)", "r²SCAN+rVV10": 14.6, "r²SCAN": 17.4, "PBEsol": 15.8, "LDA": 2.8, "HSE06": 16.4}, {"member": "n = 2 (Zr26Sc4Mo2O64)", "r²SCAN+rVV10": -6.6, "r²SCAN": -3.5, "PBEsol": -4.3, "LDA": -15.7, "HSE06": -7.3}], "agreement": {"margin": 2.0, "all methods": {"on_each_member's_sign": {"agree": 3, "disagree": 0}, "on_each_pair's_order": {"agree": 3, "disagree": 0}}, "r²SCAN against r²SCAN+rVV10": {"on_each_member's_sign": {"agree": 3, "disagree": 0}, "on_each_pair's_order": {"agree": 3, "disagree": 0}, "mean_difference": 3.17, "mean_absolute_difference_as_percent_of_the_mean_size": 19.8, "mean_absolute_difference_in_changes_between_members_as_percent_of_their_mean_size": 2.4}, "PBEsol against r²SCAN+rVV10": {"on_each_member's_sign": {"agree": 3, "disagree": 0}, "on_each_pair's_order": {"agree": 3, "disagree": 0}, "mean_difference": 0.9, "mean_absolute_difference_as_percent_of_the_mean_size": 9.0, "mean_absolute_difference_in_changes_between_members_as_percent_of_their_mean_size": 9.3}, "LDA against r²SCAN+rVV10": {"on_each_member's_sign": {"agree": 3, "disagree": 0}, "on_each_pair's_order": {"agree": 3, "disagree": 0}, "mean_difference": -12.5, "mean_absolute_difference_as_percent_of_the_mean_size": 78.3, "mean_absolute_difference_in_changes_between_members_as_percent_of_their_mean_size": 22.8}, "HSE06 against r²SCAN+rVV10": {"on_each_member's_sign": {"agree": 3, "disagree": 0}, "on_each_pair's_order": {"agree": 3, "disagree": 0}, "mean_difference": 2.0, "mean_absolute_difference_as_percent_of_the_mean_size": 15.4, "mean_absolute_difference_in_changes_between_members_as_percent_of_their_mean_size": 16.8}}}, {"quantity": "the polar phase's gap, in eV", "methods_and_checks": ["DFT, from structures that the learned potential PET-MAD proposed. Each semilocal functional has its own relaxations, and any other method is a single point on those of r²SCAN+rVV10. The gap counts a defect's level. The nearest checks against measurements follow. The HSE06 gap, against a film of Hf0.5Zr0.5O2: 6% too high on 1 value (mark 10%). This met our marks."], "members": [{"member": "n = 0 (Zr32O64)", "r²SCAN+rVV10": 4.4, "r²SCAN": 4.4, "PBEsol": 3.87, "LDA": 3.9, "HSE06": 5.52, "G₀W₀@r²SCAN": 5.76}, {"member": "n = 1 (Zr29Sc2MoO64)", "r²SCAN+rVV10": 2.24, "r²SCAN": 2.27, "PBEsol": 1.96, "LDA": 1.94, "HSE06": 3.23}, {"member": "n = 2 (Zr26Sc4Mo2O64)", "r²SCAN+rVV10": 2.1, "r²SCAN": 2.14, "PBEsol": 1.83, "LDA": 1.78, "HSE06": 3.06}], "agreement": {"margin": 0.03, "all methods": {"on_each_member's_sign": {"agree": 3, "disagree": 0}, "on_each_pair's_order": {"agree": 3, "disagree": 0}}, "r²SCAN against r²SCAN+rVV10": {"on_each_member's_sign": {"agree": 3, "disagree": 0}, "on_each_pair's_order": {"agree": 3, "disagree": 0}, "mean_difference": 0.0233, "mean_absolute_difference_as_percent_of_the_mean_size": 0.8, "mean_absolute_difference_in_changes_between_members_as_percent_of_their_mean_size": 1.7}, "PBEsol against r²SCAN+rVV10": {"on_each_member's_sign": {"agree": 3, "disagree": 0}, "on_each_pair's_order": {"agree": 3, "disagree": 0}, "mean_difference": -0.36, "mean_absolute_difference_as_percent_of_the_mean_size": 12.4, "mean_absolute_difference_in_changes_between_members_as_percent_of_their_mean_size": 11.3}, "LDA against r²SCAN+rVV10": {"on_each_member's_sign": {"agree": 3, "disagree": 0}, "on_each_pair's_order": {"agree": 3, "disagree": 0}, "mean_difference": -0.373, "mean_absolute_difference_as_percent_of_the_mean_size": 12.8, "mean_absolute_difference_in_changes_between_members_as_percent_of_their_mean_size": 8.7}, "HSE06 against r²SCAN+rVV10": {"on_each_member's_sign": {"agree": 3, "disagree": 0}, "on_each_pair's_order": {"agree": 3, "disagree": 0}, "mean_difference": 1.02, "mean_absolute_difference_as_percent_of_the_mean_size": 35.1, "mean_absolute_difference_in_changes_between_members_as_percent_of_their_mean_size": 7.0}}}, {"quantity": "the barrier to uniform reversal by the tetragonal structure, in meV per formula unit", "methods_and_checks": ["DFT, from structures that the learned potential PET-MAD proposed. Each semilocal functional has its own relaxations, and any other method is a single point on those of r²SCAN+rVV10. A barrier is its top over the starting state, so it leaves out the larger climb from any lower structure on the way. Barriers have no measured values. The nearest checks against measurements follow, for r²SCAN+rVV10. The steepest slope of a uniform reversal's energy against its polarisation, on the route where it's least, against the coercive fields along c of (111) HfO2 films with Ce, Y or Zr: 7.7 times as large on 5 values (mark 50%). This missed our marks. Films switch by nuclei and moving walls."], "members": [{"member": "n = 0 (Zr32O64)", "r²SCAN+rVV10": 42.2, "r²SCAN": 40.8, "PBEsol": 41.5, "LDA": 39.0, "HSE06": 41.1, "RPA@r²SCAN": 45.6}, {"member": "n = 1 (Zr29Sc2MoO64)", "r²SCAN+rVV10": 33.4, "r²SCAN": 30.7, "PBEsol": 33.7, "LDA": 33.6, "HSE06": 29.2}, {"member": "n = 2 (Zr26Sc4Mo2O64)", "r²SCAN+rVV10": 21.0, "r²SCAN": 17.6, "PBEsol": 22.3, "LDA": 23.9, "HSE06": 14.0}], "agreement": {"margin": 2.0, "all methods": {"on_each_member's_sign": {"agree": 3, "disagree": 0}, "on_each_pair's_order": {"agree": 3, "disagree": 0}}, "r²SCAN against r²SCAN+rVV10": {"on_each_member's_sign": {"agree": 3, "disagree": 0}, "on_each_pair's_order": {"agree": 3, "disagree": 0}, "mean_difference": -2.5, "mean_absolute_difference_as_percent_of_the_mean_size": 7.8, "mean_absolute_difference_in_changes_between_members_as_percent_of_their_mean_size": 9.4}, "PBEsol against r²SCAN+rVV10": {"on_each_member's_sign": {"agree": 3, "disagree": 0}, "on_each_pair's_order": {"agree": 3, "disagree": 0}, "mean_difference": 0.3, "mean_absolute_difference_as_percent_of_the_mean_size": 2.4, "mean_absolute_difference_in_changes_between_members_as_percent_of_their_mean_size": 9.4}, "LDA against r²SCAN+rVV10": {"on_each_member's_sign": {"agree": 3, "disagree": 0}, "on_each_pair's_order": {"agree": 3, "disagree": 0}, "mean_difference": -0.0333, "mean_absolute_difference_as_percent_of_the_mean_size": 6.5, "mean_absolute_difference_in_changes_between_members_as_percent_of_their_mean_size": 28.8}, "HSE06 against r²SCAN+rVV10": {"on_each_member's_sign": {"agree": 3, "disagree": 0}, "on_each_pair's_order": {"agree": 3, "disagree": 0}, "mean_difference": -4.1, "mean_absolute_difference_as_percent_of_the_mean_size": 12.7, "mean_absolute_difference_in_changes_between_members_as_percent_of_their_mean_size": 27.8}}}, {"quantity": "the barrier to uniform reversal across the cation planes, in meV per formula unit", "methods_and_checks": ["DFT, from structures that the learned potential PET-MAD proposed. Each semilocal functional has its own relaxations, and any other method is a single point on those of r²SCAN+rVV10. A barrier is its top over the starting state, so it leaves out the larger climb from any lower structure on the way. Barriers have no measured values. The nearest checks against measurements follow, for r²SCAN+rVV10. The steepest slope of a uniform reversal's energy against its polarisation, on the route where it's least, against the coercive fields along c of (111) HfO2 films with Ce, Y or Zr: 7.7 times as large on 5 values (mark 50%). This missed our marks. Films switch by nuclei and moving walls."], "members": [{"member": "n = 0 (Zr32O64)", "r²SCAN+rVV10": 129.1, "r²SCAN": 142.4, "PBEsol": 134.8, "LDA": 130.7, "HSE06": 163.8, "RPA@r²SCAN": 144.0}, {"member": "n = 1 (Zr29Sc2MoO64)", "r²SCAN+rVV10": 127.3, "r²SCAN": 140.5, "PBEsol": 131.9, "LDA": 128.0, "HSE06": 161.0}, {"member": "n = 2 (Zr26Sc4Mo2O64)", "r²SCAN+rVV10": 141.6, "r²SCAN": 155.7, "PBEsol": 143.1, "LDA": 137.2, "HSE06": 177.6}], "agreement": {"margin": 2.0, "all methods": {"on_each_member's_sign": {"agree": 3, "disagree": 0}, "on_each_pair's_order": {"agree": 2, "disagree": 0, "too_close_to_tell": 1}}, "r²SCAN against r²SCAN+rVV10": {"on_each_member's_sign": {"agree": 3, "disagree": 0}, "on_each_pair's_order": {"agree": 2, "disagree": 0, "too_close_to_tell": 1}, "mean_difference": 13.5, "mean_absolute_difference_as_percent_of_the_mean_size": 10.2, "mean_absolute_difference_in_changes_between_members_as_percent_of_their_mean_size": 6.3}, "PBEsol against r²SCAN+rVV10": {"on_each_member's_sign": {"agree": 3, "disagree": 0}, "on_each_pair's_order": {"agree": 2, "disagree": 0, "too_close_to_tell": 1}, "mean_difference": 3.93, "mean_absolute_difference_as_percent_of_the_mean_size": 3.0, "mean_absolute_difference_in_changes_between_members_as_percent_of_their_mean_size": 29.4}, "LDA against r²SCAN+rVV10": {"on_each_member's_sign": {"agree": 3, "disagree": 0}, "on_each_pair's_order": {"agree": 2, "disagree": 0, "too_close_to_tell": 1}, "mean_difference": -0.7, "mean_absolute_difference_as_percent_of_the_mean_size": 1.7, "mean_absolute_difference_in_changes_between_members_as_percent_of_their_mean_size": 42.0}, "HSE06 against r²SCAN+rVV10": {"on_each_member's_sign": {"agree": 3, "disagree": 0}, "on_each_pair's_order": {"agree": 2, "disagree": 0, "too_close_to_tell": 1}, "mean_difference": 34.8, "mean_absolute_difference_as_percent_of_the_mean_size": 26.2, "mean_absolute_difference_in_changes_between_members_as_percent_of_their_mean_size": 16.1}}}, {"quantity": "the barrier on the lowest free path found, in meV per formula unit", "methods_and_checks": ["DFT, from structures that the learned potential PET-MAD proposed. Each semilocal functional has its own relaxations, and any other method is a single point on those of r²SCAN+rVV10. A barrier is its top over the starting state, so it leaves out the larger climb from any lower structure on the way. On a free path the rows of atoms needn't reverse in step, so its barrier depends on the cell's size. The main method is r²SCAN+rVV10. The other methods have only the saddle that is highest in the main one. Barriers have no measured values. The nearest checks against measurements follow, for r²SCAN+rVV10. The steepest slope of a uniform reversal's energy against its polarisation, on the route where it's least, against the coercive fields along c of (111) HfO2 films with Ce, Y or Zr: 7.7 times as large on 5 values (mark 50%). This missed our marks. Films switch by nuclei and moving walls."], "members": [{"member": "n = 0 (Zr32O64)", "note": "Its rows are in step at its top.", "r²SCAN+rVV10": 42.2, "r²SCAN": 40.8, "PBEsol": 41.6, "LDA": 38.3, "HSE06": 40.9}, {"member": "n = 1 (Zr29Sc2MoO64)", "r²SCAN+rVV10": 30.2, "r²SCAN": 26.9, "PBEsol": 30.3, "LDA": 30.5, "HSE06": 23.9}, {"member": "n = 2 (Zr26Sc4Mo2O64)", "note": "Its own record lists a doubt. On the free path HSE06 has only a point at the r²SCAN+rVV10 top, and is much lower there. Its own top may lie elsewhere on that path and be higher.", "r²SCAN+rVV10": 14.1, "r²SCAN": 10.6, "PBEsol": 14.8, "LDA": 17.8, "HSE06": 6.1}], "agreement": {"margin": 2.0, "all methods": {"on_each_member's_sign": {"agree": 3, "disagree": 0}, "on_each_pair's_order": {"agree": 3, "disagree": 0}}, "r²SCAN against r²SCAN+rVV10": {"on_each_member's_sign": {"agree": 3, "disagree": 0}, "on_each_pair's_order": {"agree": 3, "disagree": 0}, "mean_difference": -2.73, "mean_absolute_difference_as_percent_of_the_mean_size": 9.5, "mean_absolute_difference_in_changes_between_members_as_percent_of_their_mean_size": 7.5}, "PBEsol against r²SCAN+rVV10": {"on_each_member's_sign": {"agree": 3, "disagree": 0}, "on_each_pair's_order": {"agree": 3, "disagree": 0}, "mean_difference": 0.0667, "mean_absolute_difference_as_percent_of_the_mean_size": 1.6, "mean_absolute_difference_in_changes_between_members_as_percent_of_their_mean_size": 4.6}, "LDA against r²SCAN+rVV10": {"on_each_member's_sign": {"agree": 3, "disagree": 0}, "on_each_pair's_order": {"agree": 3, "disagree": 0}, "mean_difference": 0.0333, "mean_absolute_difference_as_percent_of_the_mean_size": 9.1, "mean_absolute_difference_in_changes_between_members_as_percent_of_their_mean_size": 27.0}, "HSE06 against r²SCAN+rVV10": {"on_each_member's_sign": {"agree": 3, "disagree": 0}, "on_each_pair's_order": {"agree": 3, "disagree": 0}, "mean_difference": -5.2, "mean_absolute_difference_as_percent_of_the_mean_size": 18.0, "mean_absolute_difference_in_changes_between_members_as_percent_of_their_mean_size": 23.8}}}, {"quantity": "the polarisation that reverses by the tetragonal structure, in μC/cm²", "methods_and_checks": ["DFT, from structures that the learned potential PET-MAD proposed. Each semilocal functional has its own relaxations, and any other method is a single point on those of r²SCAN+rVV10. The nearest checks against measurements follow, for r²SCAN+rVV10. The polarisation by the tetragonal route, against spontaneous ones inferred from Y-doped HfO2 films: 12% off on 3 values (mark 20%). This met our marks. That polarisation, against √3 times the remanent one of (111) HfO2 films with Ce, Y or Zr: 2.1 times as large on 5 values (mark 20%); the changes are 46% off; 2 of 2 go the right way. This missed our marks. A remanent value counts only the part of a film that is polar and switches."], "members": [{"member": "n = 0 (Zr32O64)", "r²SCAN+rVV10": 53.7, "r²SCAN": 51.7, "PBEsol": 54.5, "LDA": 56.4}, {"member": "n = 1 (Zr29Sc2MoO64)", "r²SCAN+rVV10": 53.2, "r²SCAN": 50.3, "PBEsol": 53.8, "LDA": 56.4}, {"member": "n = 2 (Zr26Sc4Mo2O64)", "r²SCAN+rVV10": 48.9, "r²SCAN": 43.9, "PBEsol": 49.9, "LDA": 53.6}], "agreement": {"margin": 0.3, "all methods": {"on_each_member's_sign": {"agree": 3, "disagree": 0}, "on_each_pair's_order": {"agree": 2, "disagree": 0, "too_close_to_tell": 1}}, "r²SCAN against r²SCAN+rVV10": {"on_each_member's_sign": {"agree": 3, "disagree": 0}, "on_each_pair's_order": {"agree": 3, "disagree": 0}, "mean_difference": -3.3, "mean_absolute_difference_as_percent_of_the_mean_size": 6.4, "mean_absolute_difference_in_changes_between_members_as_percent_of_their_mean_size": 62.5}, "PBEsol against r²SCAN+rVV10": {"on_each_member's_sign": {"agree": 3, "disagree": 0}, "on_each_pair's_order": {"agree": 3, "disagree": 0}, "mean_difference": 0.8, "mean_absolute_difference_as_percent_of_the_mean_size": 1.5, "mean_absolute_difference_in_changes_between_members_as_percent_of_their_mean_size": 8.3}, "LDA against r²SCAN+rVV10": {"on_each_member's_sign": {"agree": 3, "disagree": 0}, "on_each_pair's_order": {"agree": 2, "disagree": 0, "too_close_to_tell": 1}, "mean_difference": 3.53, "mean_absolute_difference_as_percent_of_the_mean_size": 6.8, "mean_absolute_difference_in_changes_between_members_as_percent_of_their_mean_size": 41.7}}}, {"quantity": "the polarisation that reverses across the cation planes, in μC/cm²", "methods_and_checks": ["DFT, from structures that the learned potential PET-MAD proposed. Each semilocal functional has its own relaxations, and any other method is a single point on those of r²SCAN+rVV10. The nearest checks against measurements follow, for r²SCAN+rVV10. The polarisation by the tetragonal route, against spontaneous ones inferred from Y-doped HfO2 films: 12% off on 3 values (mark 20%). This met our marks. That polarisation, against √3 times the remanent one of (111) HfO2 films with Ce, Y or Zr: 2.1 times as large on 5 values (mark 20%); the changes are 46% off; 2 of 2 go the right way. This missed our marks. A remanent value counts only the part of a film that is polar and switches."], "members": [{"member": "n = 0 (Zr32O64)", "r²SCAN+rVV10": 66.5, "r²SCAN": 67.8, "PBEsol": 66.2, "LDA": 66.1}, {"member": "n = 1 (Zr29Sc2MoO64)", "r²SCAN+rVV10": 67.5, "r²SCAN": 69.6, "PBEsol": 67.4, "LDA": 66.8}, {"member": "n = 2 (Zr26Sc4Mo2O64)", "r²SCAN+rVV10": 71.3, "r²SCAN": 73.8, "PBEsol": 71.1, "LDA": 69.8}], "agreement": {"margin": 0.3, "all methods": {"on_each_member's_sign": {"agree": 3, "disagree": 0}, "on_each_pair's_order": {"agree": 3, "disagree": 0}}, "r²SCAN against r²SCAN+rVV10": {"on_each_member's_sign": {"agree": 3, "disagree": 0}, "on_each_pair's_order": {"agree": 3, "disagree": 0}, "mean_difference": 1.97, "mean_absolute_difference_as_percent_of_the_mean_size": 2.9, "mean_absolute_difference_in_changes_between_members_as_percent_of_their_mean_size": 25.0}, "PBEsol against r²SCAN+rVV10": {"on_each_member's_sign": {"agree": 3, "disagree": 0}, "on_each_pair's_order": {"agree": 3, "disagree": 0}, "mean_difference": -0.2, "mean_absolute_difference_as_percent_of_the_mean_size": 0.3, "mean_absolute_difference_in_changes_between_members_as_percent_of_their_mean_size": 4.2}, "LDA against r²SCAN+rVV10": {"on_each_member's_sign": {"agree": 3, "disagree": 0}, "on_each_pair's_order": {"agree": 3, "disagree": 0}, "mean_difference": -0.867, "mean_absolute_difference_as_percent_of_the_mean_size": 1.3, "mean_absolute_difference_in_changes_between_members_as_percent_of_their_mean_size": 22.9}}}]}